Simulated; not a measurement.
{"property": "adsorption energy", "adsorbate": "NbCl5", "adsorbate_name": "niobium pentachloride", "adsorbate_formula": "Cl5Nb", "surface": "bare RuAl(110)", "series": ["Adsorption of the compounds MCl5 on bare RuAl(110), changing the central atom M", "Adsorption of NbCl5 on bare silicides and aluminides, changing the compound"], "definition": "The energy of the slab with one adsorbate, less those of the relaxed clean slab and the free adsorbate, so that a negative one means binding. It has no zero-point, thermal or spin–orbit term.", "method": "Plane-wave PAW DFT, with a dipole correction and Gaussian smearing of 0.2 eV, extrapolated to none. r²SCAN+rVV10 relaxed the slabs at a cutoff of 570 eV with a shifted 2×2 mesh, and their energies are single points with a Γ-centred 3×3 mesh. rev-vdW-DF2 and vdW-DF2 each relaxed the lowest structure and its references again, with no search of its own (so a looser form may be lower in it) and with the slab scaled to its own lattice, at 510 eV (570 for vdW-DF2). The free adsorbate is in a box, at Γ with 0.01 eV of smearing. The DFT code's cutoffs are the middle of a smooth edge, and its single points have its search for lower electronic states. The slab's runs have no spin, though r²SCAN+rVV10 would lower the clean one's free energy at this smearing by 0.04 eV by making it magnetic, which is probably an artefact.", "slab": "The slab was cut from the bulk crystal, with 4 atomic layers. The lowest 2 are held at the bulk's places. Its cell has 32 Ru and 32 Al, and one adsorbate on one side, which is 1.00 per nm².", "search": "The learned potential PET-MAD with D3 and another learned potential proposed poses from 208 starts and 48 further moves. DFT took a few steps in 12 trials, and went on to relax 4. The search was for the whole molecule, and didn't look for its reactions, whose products may lie much lower. Starts were put in contact, so a barrier may lie between the gas and a structure here.", "known_errors": "Against 16 measured energies of NH₃ and small organic molecules on Cu, Ag, Au and Pt, r²SCAN+rVV10 failed our check. It missed them by 0.22 eV on average (31% of their mean), always binding too strongly, and changes between like cases by 0.22 eV (42%). The other methods' errors in the energies were 11% in rev-vdW-DF2, 34% in vdW-DF2 and 55% in RPBE (4 cases). None of those adsorbates had Cl or Nb. Against the RPA on its own structures, on Cu, Ru, Mo and TiN, r²SCAN+rVV10 bound molecules more strongly by 0.42 eV on average (44%, in 38 cases), and atoms and radicals by 0.45 eV (12%, in 17). rev-vdW-DF2 did so by 21% and 13%. In 70 random cases, two searches that were at least as thorough as this one differed by over 0.05 eV in five (by up to 1.2 eV, or about 50%), and in a sixth only one of them found a minimum with the molecule whole. So a lower structure is missed in a few per cent or more. In 25 cases, 1.3 to 2 times the area moved the energy by 0.02 eV on average (1%), and 0.19 at most. On ten metallic faces two more held layers moved CO's and O's energies by 0.06 eV on average (2%), and by 0.13 at most.", "adsorption_energy_eV": {"r²SCAN+rVV10": -3.98, "rev-vdW-DF2": -3.56, "vdW-DF2": -2.21}, "agreement": "The 3 functionals agree on the sign. They span 1.77 eV, or 44% of r²SCAN+rVV10's value.", "lower_product_from_another_start": {"about": "So in r²SCAN+rVV10 the whole adsorbate is at best metastable. The barrier to this wasn't calculated and may be high, and other products may lie lower.", "binding": "It is split into Cl3Nb (bonded to the surface's Al and Ru) and 2 × Cl (bonded to the surface's Al and Ru). Within the adsorbate 2 Nb–Cl bonds opened.", "energy_from_the_same_zero_eV": {"r²SCAN+rVV10": -4.78, "rev-vdW-DF2": -4.27, "vdW-DF2": -2.82}}, "log10_of_the_desorption_rate_per_s": {"about": "Only an estimate, which takes the binding energy for the barrier. Its prefactor of 1e16 per second is assumed, and could be off by two or three powers of ten. Each 0.1 eV of error in the energy is about another, and r²SCAN+rVV10 mostly binds too strongly, so the true rate is probably higher, and may lie outside the range. A reaction may come first.", "150 °C": {"r²SCAN+rVV10": -31, "range_over_the_functionals": [-31, -10]}, "300 °C": {"r²SCAN+rVV10": -19, "range_over_the_functionals": [-19, -3]}}, "in_r²SCAN+rVV10": {"geometry": {"about": "A bond here is a distance within 0.4 Å of the sum of two covalent radii, or 0.3 Å with H.", "binding": "Its Nb is bonded to 1 Al of the surface; 4 of its Cl are each bonded to 1 Ru of the surface.", "bonds_to_the_surface": {"adsorbate Nb (which had bonds to 5 Cl) to surface Al": {"ang": [2.62], "bond_index_ICOBI": [0.42]}, "adsorbate Cl (which had bonds to 1 Nb) to surface Ru": {"ang": [2.39, 2.39, 2.39, 2.39], "bond_index_ICOBI": [0.34, 0.34, 0.34, 0.34]}}, "height_of_its_lowest_Nb_over_the_outermost_Al_and_Ru_ang": 2.32, "its_most_changed_bonds_free_and_adsorbed_ang": {"Nb–Cl": [[2.272, 2.443], [2.273, 2.443], [2.324, 2.441], [2.324, 2.441]]}, "largest_move_in_the_slab_but_for_H_ang": {"Al": 0.29}, "shortest_distance_to_its_periodic_images_ang": 5.55}, "parts_of_the_energy_eV": {"straining_the_slab": 0.76, "straining_the_adsorbate": 2.09, "between_its_periodic_images_without_the_slab": 0.0, "joining_the_two_in_those_shapes": -6.83}, "rVV10's_term_within_the_whole_eV": -0.75, "bader_charges_e": {"net_on_the_adsorbate's_atoms": -0.86, "at_its_closest_bonds_before_and_after": {"adsorbate Nb (which had bonds to 5 Cl)": [2.41, 1.81], "surface Al": [1.72, 1.71], "adsorbate Cl (which had bonds to 1 Nb)": [-0.47, -0.53], "surface Ru": [-1.84, -1.49]}}, "dipole_of_the_free_adsorbate_debye": 0.01, "work_function_clean_and_covered_eV": [4.82, 5.71], "d_band_centre_of_the_clean_site_from_the_fermi_level_eV": {"Ru": -0.92}, "vibrations": {"about": "Harmonic and unscaled. The slab is fixed but for atoms bonded to the adsorbate (unless 6.5 or more times as heavy as their partner), so some modes are partly the slab's. The zero-point change is with all of it fixed. The adsorbed list has only modes with over 12% of their kinetic energy on the adsorbate, so it may lack the Al–Nb stretching against the surface, in which mostly the slab's lighter atom moves. Modes against the surface are rough, and those under 100 cm⁻¹ aren't listed.", "free_per_cm": [433, 431, 396, 392, 320, 182, 182, 176, 147, 147], "adsorbed_per_cm": [343, 289, 288, 282, 279, 269, 265, 263, 241, 151, 146, 142, 137, 119, 109, 108, 101], "change_of_zero_point_energy_on_adsorption_eV": 0.02}, "structure": {"about": "In Å, from the slab's nearest atom, with z along the outward normal.", "cell_ang": [[11.907, 0.0, 0.0], [-5.954, 8.42, 0.0], [0.0, 0.0, 27.0]], "adsorbate": ["Nb 1.52 -2.03 2.17", "Cl -0.16 -0.27 2.37", "Cl 3.21 -3.78 2.37", "Cl 1.52 -2.03 4.54", "Cl -0.20 -3.75 2.36", "Cl 3.24 -0.31 2.36"], "nearest_atoms_of_the_slab": ["Ru 0.00 0.00 0.00", "Ru 3.05 -4.05 0.00", "Ru 3.05 -0.01 0.00", "Ru 0.00 -4.05 0.00", "Al 1.52 -2.03 -0.45", "Al -1.54 -2.02 -0.24", "Al 4.58 -2.03 -0.24", "Al -1.45 2.18 -0.16", "Al 4.50 2.18 -0.16", "Ru -2.98 -4.15 -0.17", "Ru 6.03 0.10 -0.17", "Ru -2.99 0.10 -0.18", "Ru 6.04 -4.15 -0.18", "Al 1.53 2.09 -0.17", "Al 1.52 -6.14 -0.17"]}}, "as_the_other_functionals_relaxed_it": {"rev-vdW-DF2": {"lattice_longer_by_percent": 0.5, "bond_from_its_Nb_to_Al_ang": 2.63}, "vdW-DF2": {"lattice_longer_by_percent": 2.7, "bond_from_its_Nb_to_Al_ang": 2.74}}, "orbital_levels_from_the_vacuum_eV": {"about": "An empty level within 1.2 eV of the vacuum is left out.", "r²SCAN+rVV10": {"free_adsorbate": {"highest_filled": -8.13, "lowest_empty": -4.95}}}, "runs_below": "They are those on the slab with its adsorbate, and any that ran out of memory. The references' had like inputs, and are left out with their warnings. The first steps were stopped after six on purpose, which the DFT code can call a failure.", "run_times": ["relaxations with a learned potential, and not DFT (70 atoms): 15 s on one shared H100.", "search for poses with the learned potential PET-MAD-S 1.6.0 and D3 (70 atoms): 965 s on 16 vCPUs (AMD EPYC).", "r²SCAN+rVV10 first steps from several poses in the DFT code, 4 runs (70 atoms): 169 to 628 s each on 8 vCPUs (AMD EPYC, Intel Xeon).", "r²SCAN+rVV10 relaxation, 3 runs (70 atoms): 169 to 373 s each on 8 vCPUs (AMD EPYC, Intel Xeon).", "r²SCAN+rVV10 forces at displaced structures, for vibrations, in the DFT code (70 atoms): 2,095 s on 8 vCPUs (AMD EPYC).", "r²SCAN+rVV10 single point, 2 runs (70 atoms): 296 to 818 s each on 8 vCPUs (AMD EPYC, Intel Xeon).", "rev-vdW-DF2 relaxation, 2 runs (70 atoms): 78 to 80 s each on 8 vCPUs (AMD EPYC, Intel Xeon).", "rev-vdW-DF2 single point, 2 runs (70 atoms): 49 to 53 s each on 8 vCPUs (AMD EPYC).", "vdW-DF2 relaxation, 2 runs (70 atoms): 240 to 274 s each on 8 vCPUs (Intel Xeon).", "vdW-DF2 single point, 2 runs (70 atoms): 73 to 128 s each on 8 vCPUs (AMD EPYC, Intel Xeon)."]}